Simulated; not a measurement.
{"formula": "CaInF5", "space_group": "C2/c", "property": "point defect", "of": {"defect": "Sn on In's site"}, "method": {"name": "r²SCAN supercell at one k-point, searched from several starting structures in PBEsol, relaxed in VASP, given its energies by single points in our DFT code, corrected for its size, and set against HSE06's band edges", "program": "VASP 6.6.1 for the supercells' structures, with our DFT code for their energies, our DFT code for the band edges and the permittivity, and pydefect 0.10.1 for the correction", "known_error": "Twenty donors' levels were 0.15 eV from measured ones on average, but the seven deeper than 0.1 eV were 0.4 off and the worst 1.4; formation energies were 0.5 eV off for Schottky and Frenkel pairs, nearly all in halides, and a like calculation of neutral oxygen vacancies was 0.8 eV off. All those tests but the oxygen vacancies' had VASP's energies for the supercells, and not our DFT code's. The cells weren't relaxed again in our DFT code, which would usually change the energies only slightly. A capture's relaxation and emission peak are more sensitive to that."}, "notes": ["Charges from +1 to −1 were calculated, in a supercell of 70 atoms whose images lie 10.4 Å apart. There, at one mean-value k-point, away from Γ, VASP relaxed twelve defect structures with PBEsol, and then, with r²SCAN, the best at each charge that the defect held. A relaxation stops, often at its first step in the second functional, once it is predicted to gain under 4 meV more in the first or 8 meV in the second, and that gain is counted. One that runs out of steps may have up to 50 meV left. The size correction (after Kumagai and Oba) uses a static permittivity of 4.7 to 9.2 by axis.", "The remaining notes are on the crystal's structure and ground state.", "The gap of a halide in r²SCAN is typically 25 to 35% too narrow, by our tests."], "caution": "Some of these results are doubtful; see the notes after them.", "structure": {"cell": {"a": 9.325, "b": 6.735, "c": 7.945, "beta": 115.2}, "sites": [["Ca", "4e", 0, 0.4613, 0.25], ["In", "4a", 0, 0, 0], ["F", "4e", 0, 0.1044, 0.25], ["F", "8f", 0.0122, 0.3052, 0.9661], ["F", "8f", 0.2397, 0.025, 0.6255]], "relaxed_in": "r²SCAN", "starting_structure": "a calculated one, made by putting other elements into a structure from the Materials Project or the Crystallography Open Database and relaxing it with the learned potential PET-OMat"}, "values": {"host_band_gap_eV": 7.37, "stable_charges": [1, -1], "transition_levels": [{"charges": "+1/-1", "above_valence_band_eV": 5.69, "below_conduction_band_eV": 1.68}], "formation_energy_with_fermi_level_at_valence_band_top_eV": {"+1": -4.65, "0": 1.34, "-1": 6.74}, "formation_energy_with_fermi_level_in_mid_gap_eV": -0.97, "growth_for_these_energies": {"favours_the_defect": "most", "chemical_potentials_from_elements_at_0_K_eV": {"Sn": -0.67, "In": -1.35}, "in_equilibrium_with": ["the phases into which the crystal would decompose, in its place", "solid CaF₂ from the Materials Project", "solid InF₃ from the Materials Project", "solid CaSn₂F₆ from the Materials Project", "solid CaSnF₆ from the Materials Project"]}, "capture_of_a_carrier": {"charge_before": -1, "captures": "hole", "zero_phonon_line_eV": 5.39, "relaxation_energy_eV": 2.17, "mean_phonon_energy_meV": 44, "huang_rhys_factor": null, "classical_barrier_to_nonradiative_capture_eV": null, "emission_peak_if_radiative_eV": 3.23, "emission_width_at_300_K_eV": 0.87}}, "ground_state": {"method": "r²SCAN", "program": "our DFT code", "energy_above_hull_meV_per_atom": 32, "magnetic_order": "none"}, "notes_on_the_results": {"notes": ["Aligned by the mean electrostatic potential, HSE06's valence-band top lies 1.06 eV below r²SCAN's, and its conduction-band bottom 0.37 eV above r²SCAN's, whose gap is 5.95 eV with the supercell's settings. Unless it is said below, a deep level stays put while those edges move, so its depth changes by that edge's shift.", "The formation energies and levels are from single points in our DFT code with r²SCAN, at the same k-point, on the structures that VASP relaxed: the perfect cell's and the defect's at charges of +1, 0 and −1. The elements' energies are our DFT code's too, as the chemical potentials are. The structures, the spins, the orbitals that decide which states count and the relaxation that follows a capture are VASP's. So are r²SCAN's own gap and band edges above, and the energy by which the perfect crystal traps a carrier, which therefore compares only roughly with the energies here.", "The level (+1/−1) takes more than one electron at once (negative U), and there the charge 0 lies 0.30 eV higher.", "At a charge of +1, it has 6 F at 1.96 to 2.01 Å, where In had 6 F at 2.03 to 2.11 Å. At a charge of −1, it has 6 F at 2.18 to 2.65 Å, where In had 6 F at 2.03 to 2.11 Å, and lies 0.5 Å off the site, and one F atom has moved 1.1 Å away from the defect's site.", "These energies put the crystal 32 meV per atom above its competing phases of other formulas, so it is taken as level with them, which narrows the chemical potentials' range or fixes them.", "At a charge of −1 the defect can capture a hole from the valence-band top, which frees 5.39 eV. The atoms then move, by 9.9 amu^½ Å in mass-weighted distance, and give 2.17 eV to phonons, so the emission peaks at 3.23 eV. Of that relaxation, 0.63 eV is the correction for the cell's size, mostly for the ions' polarisation beyond it. The motion and its forces are only those within the cell. By the forces that set off that motion, the phonons' mean energy is 44 meV. That makes the band 0.73 eV wide at half its height in the cold, and 0.87 eV at 300 K. The classical barrier to capture and the Huang–Rhys factor are too sensitive to the small forces that were left on the initial structure to be given. Any error in HSE06's gap passes into these energies. This capture is at the level (0/−1), 5.39 eV above the valence-band top and 1.98 eV below the conduction-band bottom. That isn't among the levels above, since the state at a charge of 0 misses being stable by 0.30 eV where it comes nearest. In that state, with one unpaired electron and 49% of the atoms' spin on one Sn, it has 6 F at 2.08 to 2.15 Å, where In had 6 F at 2.03 to 2.11 Å. Stiff modes rule the phonons' mean energy, and far softer ones the atoms' motion, so a Huang–Rhys factor made from that energy couldn't be trusted. The hole is taken from its band's edge, though by this method it first traps itself in this crystal, by 1.83 eV, which would lower the zero-phonon line by as much. In our tests in GaN, this method's emission peaks were 0.15 to 0.9 eV too low.", "At a charge of −1 at least one starting structure didn't settle, or rearranged the whole cell, and is left out.", "F₂ is taken as no richer than at 1000 K and 1 bar, and all else is at 0 K. With the Fermi level less than 4.65 eV above the valence-band top, or less than 0.63 eV below the conduction-band bottom, its energy is below zero, so it would form until it had pushed the Fermi level back.", "Only the nearest neighbours are listed, so longer bonds may be left out. HSE06 often makes so wide a gap too narrow, by a few tenths of an eV or, in the widest, by over 2 eV, so levels may lie further from one edge or both than is given, and one just inside the true gap may be missed. The edges' error also passes into the formation energies of charged states, and of those with a shallow or localised carrier.", "Another form of this crystal is 1 meV per atom lower, so this one may be unstable to a distortion that this supercell can't hold."]}, "run_times": {"this_property": ["Our DFT code, r²SCAN single point (14 atoms, 48 k-points): 11 s on 4 vCPUs (Intel Xeon).", "Our DFT code, HSE06 single point with band energies (14 atoms, 30 k-points, bands at 2 k-points): 34 s on 16 vCPUs (AMD EPYC).", "Our DFT code, r²SCAN single point with band energies (14 atoms, 98 k-points, bands at 4 k-points): 17 s on 4 vCPUs (Intel Xeon).", "Our DFT code, r²SCAN DFPT Γ-point phonons, permittivity and Born charges with their ground state (14 atoms, 48 k-points, further k-points of its own for the field's response): 26 s on 16 vCPUs (AMD EPYC).", "pydefect, finite-size charge corrections, 12 runs: 2 s each on 4 vCPUs (Intel Xeon), summing to 24 s.", "Our DFT code, r²SCAN single point, 4 runs (70 atoms, 1 k-point): from 17 s to 41 s (spin-polarised) on 4 vCPUs (Intel Xeon), summing to 1.7 min.", "Its runs, timed or not, include those on the perfect crystal, and any on an element, but not those behind its hull of competing phases."]}}